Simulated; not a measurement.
{"property": "adsorption energy", "adsorbate": "HCOOH", "adsorbate_name": "formic acid", "adsorbate_formula": "CH2O2", "surface": "bare Ir(111)", "series": ["Adsorption of the carboxylic acids, RCOOH, on bare Ir(111), changing the group R", "Adsorption of HCOOH on the close-packed faces of bare metals, changing the metal"], "definition": "The energy of the slab with one adsorbate, less those of the relaxed clean slab and the free adsorbate, so that a negative one means binding. It has no zero-point, thermal or spin–orbit term.", "method": "Plane-wave PAW DFT, with a dipole correction and Gaussian smearing of 0.2 eV, extrapolated to none. r²SCAN+rVV10 relaxed the slabs at a cutoff of 570 eV with a shifted 2×2 mesh, and their energies are single points with a shifted 3×3 mesh. rev-vdW-DF2 and vdW-DF2 each relaxed the lowest structure and its references again, with no search of its own (so a looser form may be lower in it) and with the slab scaled to its own lattice, at 510 eV (570 for vdW-DF2). The free adsorbate is in a box, at Γ with 0.01 eV of smearing. The DFT code's cutoffs are the middle of a smooth edge, and its single points have its search for lower electronic states. The slab's runs have no spin.", "slab": "The slab was cut from the bulk crystal, with 4 atomic layers. The lowest 2 are held at the bulk's places. Its cell has 64 Ir, and one adsorbate on one side, which is 0.98 per nm².", "search": "The learned potential PET-MAD with D3 and another learned potential proposed poses from 208 starts and 48 further moves. DFT took a few steps in 10 trials, and went on to relax 2. The search was for the whole molecule, and didn't look for its reactions, whose products may lie much lower. Starts were put in contact, so a barrier may lie between the gas and a structure here.", "known_errors": "Against 16 measured energies of NH₃ and small organic molecules on Cu, Ag, Au and Pt, r²SCAN+rVV10 failed our check. It missed them by 0.22 eV on average (31% of their mean), always binding too strongly, and changes between like cases by 0.22 eV (42%). The other methods' errors in the energies were 11% in rev-vdW-DF2, 34% in vdW-DF2 and 55% in RPBE (4 cases). Against the RPA on its own structures, on Cu, Ru, Mo and TiN, r²SCAN+rVV10 bound molecules more strongly by 0.42 eV on average (44%, in 38 cases), and atoms and radicals by 0.45 eV (12%, in 17). rev-vdW-DF2 did so by 21% and 13%. In 70 random cases, two searches that were at least as thorough as this one differed by over 0.05 eV in five (by up to 1.2 eV, or about 50%), and in a sixth only one of them found a minimum with the molecule whole. So a lower structure is missed in a few per cent or more. In 25 cases, 1.3 to 2 times the area moved the energy by 0.02 eV on average (1%), and 0.19 at most. On ten metallic faces two more held layers moved CO's and O's energies by 0.06 eV on average (2%), and by 0.13 at most. ", "adsorption_energy_eV": {"r²SCAN+rVV10": -0.89, "rev-vdW-DF2": -0.7, "vdW-DF2": -0.44}, "agreement": "The 3 functionals agree on the sign. They span 0.45 eV, or 51% of r²SCAN+rVV10's value.", "log10_of_the_desorption_rate_per_s": {"about": "Only an estimate, which takes the binding energy for the barrier. Its prefactor of 1e16 per second is assumed, and could be off by two or three powers of ten. Each 0.1 eV of error in the energy is about another, and r²SCAN+rVV10 mostly binds too strongly, so the true rate is probably higher, and may lie outside the range. A reaction may come first.", "150 °C": {"r²SCAN+rVV10": 5, "range_over_the_functionals": [5, 11]}, "300 °C": {"r²SCAN+rVV10": 8, "range_over_the_functionals": [8, 12]}}, "in_r²SCAN+rVV10": {"geometry": {"about": "A bond here is a distance within 0.4 Å of the sum of two covalent radii, or 0.3 Å with H.", "binding": "1 of its O is bonded to 1 Ir of the surface.", "bonds_to_the_surface": {"adsorbate O (which had bonds to 1 C) to surface Ir": {"ang": [2.16], "bond_index_ICOBI": [0.27]}}, "height_of_its_lowest_O_over_the_outermost_Ir_ang": 2.22, "its_most_changed_bonds_free_and_adsorbed_ang": {"C–O": [[1.343, 1.295], [1.197, 1.231]], "O–H": [[0.97, 1.007]], "C–H": [[1.098, 1.093]]}, "largest_move_in_the_slab_but_for_H_ang": {"Ir": 0.08}, "shortest_distance_to_its_periodic_images_ang": 8.84}, "parts_of_the_energy_eV": {"straining_the_slab": 0.06, "straining_the_adsorbate": 0.14, "joining_the_two_in_those_shapes": -1.09}, "rVV10's_term_within_the_whole_eV": -0.28, "bader_charges_e": {"net_on_the_adsorbate's_atoms": 0.02, "at_its_closest_bonds_before_and_after": {"adsorbate O (which had bonds to 1 C)": [-1.21, -1.18], "surface Ir": [-0.07, 0.15]}}, "dipole_of_the_free_adsorbate_debye": 1.55, "work_function_clean_and_covered_eV": [5.63, 4.83], "d_band_centre_of_the_clean_site_from_the_fermi_level_eV": {"Ir": -2.32}, "vibrations": {"about": "Harmonic and unscaled. The slab is fixed. Modes against the surface are rough, and those under 100 cm⁻¹ aren't listed.", "free_per_cm": [3706, 3030, 1809, 1400, 1300, 1117, 1044, 693, 631], "adsorbed_per_cm": [3098, 2924, 1639, 1403, 1348, 1191, 1019, 700, 682, 280, 278, 163], "change_of_zero_point_energy_on_adsorption_eV": 0.01}, "other_relaxed_structures": [{"binding": "Its C is bonded to 1 Ir of the surface; 2 of its O are each bonded to 1 Ir of the surface.", "closest_bonds": ["adsorbate C (which had bonds to 1 H and 2 O) to surface Ir, 2.11 Å", "adsorbate O (which had bonds to 1 C) to surface Ir, 2.06 Å"], "energy_from_the_same_zero_eV": -0.59}], "structure": {"about": "In Å, from the slab's nearest atom, with z along the outward normal.", "cell_ang": [[10.844, 0.0, 0.0], [-5.422, 9.391, 0.0], [0.0, 0.0, 24.0]], "adsorbate": ["O 1.62 -0.92 2.94", "C 0.50 -0.29 3.05", "O -0.23 0.12 2.14", "H 1.86 -1.04 1.97", "H 0.19 -0.13 4.09"], "nearest_atoms_of_the_slab": ["Ir 0.00 0.00 0.00", "Ir 2.74 0.00 -0.08", "Ir 1.37 -2.37 -0.08", "Ir 4.07 -2.35 -0.08", "Ir -2.74 0.00 -0.09", "Ir -1.36 2.37 -0.09", "Ir -1.37 -2.36 -0.09", "Ir 1.36 2.37 -0.09", "Ir 5.42 0.00 -0.08", "Ir 2.71 -4.70 -0.08"]}}, "as_the_other_functionals_relaxed_it": {"rev-vdW-DF2": {"lattice_longer_by_percent": 0.6, "bond_from_its_O_to_Ir_ang": 2.18}, "vdW-DF2": {"lattice_longer_by_percent": 4.0, "bond_from_its_O_to_Ir_ang": 2.33}}, "orbital_levels_from_the_vacuum_eV": {"about": "An empty level within 1.2 eV of the vacuum is left out.", "r²SCAN+rVV10": {"free_adsorbate": {"highest_filled": -7.23}}}, "runs_below": "They are those on the slab with its adsorbate, and any that ran out of memory. The references' had like inputs, and are left out with their warnings. The first steps were stopped after six on purpose, which the DFT code can call a failure.", "run_times": ["relaxations with a learned potential, and not DFT (69 atoms): 18 s on one shared H100.", "search for poses with the learned potential PET-MAD-S 1.6.0 and D3 (69 atoms): 839 s on 16 vCPUs (AMD EPYC).", "r²SCAN+rVV10 first steps from several poses in the DFT code, 3 runs (69 atoms): 394 to 770 s each on 8 vCPUs (AMD EPYC).", "r²SCAN+rVV10 relaxation (69 atoms): 182 s on 8 vCPUs (AMD EPYC).", "r²SCAN+rVV10 forces at displaced structures, for vibrations, in the DFT code (69 atoms): 2,340 s on 8 vCPUs (AMD EPYC).", "r²SCAN+rVV10 single point, 2 runs (69 atoms): 415 to 720 s each on 8 vCPUs (AMD EPYC).", "rev-vdW-DF2 relaxation (69 atoms): 101 s on 8 vCPUs (AMD EPYC).", "rev-vdW-DF2 single point (69 atoms): 112 s on 8 vCPUs (AMD EPYC).", "vdW-DF2 relaxation (69 atoms): 241 s on 8 vCPUs (AMD EPYC).", "vdW-DF2 single point (69 atoms): 140 s on 8 vCPUs (AMD EPYC)."]}